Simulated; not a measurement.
{"formula": "BaMn2PN", "space_group": "Cmcm", "property": "band gap", "method": {"name": "HSE06, without phonons or spin–orbit coupling", "program": "dft", "known_error": "In our tests on 44 magnetic insulators of 3d metals, HSE06 missed the measured gap, mostly an edge of absorption, by 0.7 eV on average, and was usually too wide."}, "notes": ["HSE06's band edges were sought on its k-mesh, at points where the ground state's bands lie at or near their edges, and where its own levels pointed to a narrower gap. So a place that symmetry doesn't fix is usually taken from those bands, and is only rough.", "HSE06 can hold up moments and open a false gap in a compound that is really a metal, as many with one d electron or a mixed valence are.", "Coordinates of k are in the reciprocal axes of the conventional cell.", "The remaining notes are on the crystal's structure and ground state.", "r²SCAN can choose the wrong magnetic order, or give one to a crystal that really has none."], "structure": {"cell": {"a": 5.493, "b": 12.582, "c": 5.423}, "sites": [["Ba", "4c", 0, 0.2471, 0.25], ["Mn", "8e", 0.2676, 0, 0], ["P", "4c", 0, 0.8856, 0.25], ["N", "4c", 0, 0.5633, 0.25]], "relaxed_in": "r²SCAN", "starting_structure": "a calculated one from the Alexandria database"}, "values": {"band_gap_eV": 1.1, "gap_type": "indirect", "valence_top_at": "near k = (0.33, 0, 0)", "conduction_bottom_at": "near k = (0, 0.78, 0)", "least_direct_gap_eV": 1.18, "least_direct_gap_at": "near k = (0, 0.78, 0)"}, "ground_state": {"method": "r²SCAN", "program": "dft", "energy_above_hull_meV_per_atom": 24, "band_gap_eV": 0.35, "magnetic_order": "antiferromagnetic"}, "run_times": {"this_property": ["HSE06 single point with band energies (10 atoms, 36 k-points, bands at 7 k-points, spin-polarised): 29 s on 16 vCPUs (AMD EPYC)."]}}